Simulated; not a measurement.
{"series": "Permittivity and gap: perovskite SrTiO₃ with n times 1 Ba for Sr, in the lowest arrangement found, as a (110) film at −2% biaxial strain", "what_changes": "the share", "about": "These values are gathered from the members' own records, and the series may have further members that aren't given here. A pair of members is compared in the methods that have both. The methods disagree on it if two put it in opposite orders, each by more than any stated margin, and it's otherwise too close to tell if one is within that margin. Signs are counted likewise. A percentage is null where the mean size is within the margin. Agreement between methods doesn't show that they're right.", "quantities": [{"quantity": "1000 over the static permittivity normal to the film", "methods_and_checks": [{"for": ["n = 0"], "about": "DFT in VASP at 0 K, in small ordered cells, from structures that the learned potential PET-MAD proposed. Each functional has its own relaxations. A ferroelectric cell's permittivity is that of one frozen domain. So a dopant or strain that makes it more polar can lower it here, and yet raise it at room temperature, by bringing the Curie point nearer. No such permittivity has a check against measurements. Of the checks against measurements that bear on such cells, r²SCAN+rVV10 passed 2 and missed 3, as the members' records say. Undoped SrTiO₃ is slightly ferroelectric here in r²SCAN+rVV10 and PBEsol, but not in the LDA, so a change that undoes this can raise its permittivity. The real crystal isn't polar even when cold, because of its ions' quantum motion, which is left out here."}, {"for": ["n = 1 in 4 formula units, Sr₃BaTi₄O₁₂", "n = 3 in 4 formula units, SrBa₃Ti₄O₁₂"], "about": "DFT in VASP at 0 K, in small ordered cells, from structures that the learned potential PET-MAD proposed. Each functional has its own relaxations. A ferroelectric cell's permittivity is that of one frozen domain. So a dopant or strain that makes it more polar can lower it here, and yet raise it at room temperature, by bringing the Curie point nearer. No such permittivity has a check against measurements. Of the checks against measurements that bear on such cells, r²SCAN+rVV10 passed 2 and missed 4, as the members' records say. It missed the check of changes with doping and alloying. A doped cell is one arrangement in one shape of cell, either of which can decide the sign of a change. Undoped SrTiO₃ is slightly ferroelectric here in r²SCAN+rVV10 and PBEsol, but not in the LDA, so a change that undoes this can raise its permittivity. The real crystal isn't polar even when cold, because of its ions' quantum motion, which is left out here."}], "members": [{"member": "n = 0", "note": "By formal charges, its ions' shifts give a polarisation in µC/cm² of 3.2 in r²SCAN+rVV10, 7 in PBEsol and 0 in the LDA. Its own record lists a doubt.", "r²SCAN+rVV10": 0.9, "PBEsol": 3.0, "LDA": 2.4}, {"member": "n = 1 in 4 formula units, Sr₃BaTi₄O₁₂", "note": "By formal charges, its ions' shifts give a polarisation in µC/cm² of 14.1 in r²SCAN+rVV10, 14.7 in PBEsol and 6.2 in the LDA. Its own record lists a doubt.", "r²SCAN+rVV10": 8.9, "PBEsol": 8.7, "LDA": 2.4}, {"member": "n = 3 in 4 formula units, SrBa₃Ti₄O₁₂", "note": "By formal charges, its ions' shifts give a polarisation in µC/cm² of 19.1 in r²SCAN+rVV10, 19.4 in PBEsol and 14.5 in the LDA. Its own record lists a doubt.", "r²SCAN+rVV10": 21.3, "PBEsol": 19.3, "LDA": 11.4}], "agreement": {"margin": 0.4, "all methods": {"on_each_member's_sign": {"agree": 3, "disagree": 0}, "on_each_pair's_order": {"agree": 2, "disagree": 0, "too_close_to_tell": 1}}, "PBEsol against r²SCAN+rVV10": {"on_each_member's_sign": {"agree": 3, "disagree": 0}, "on_each_pair's_order": {"agree": 3, "disagree": 0}, "mean_difference": -0.0333, "mean_absolute_difference_as_percent_of_the_mean_size": 13.8, "mean_absolute_difference_in_changes_between_members_as_percent_of_their_mean_size": 20.1}, "LDA against r²SCAN+rVV10": {"on_each_member's_sign": {"agree": 3, "disagree": 0}, "on_each_pair's_order": {"agree": 2, "disagree": 0, "too_close_to_tell": 1}, "mean_difference": -4.97, "mean_absolute_difference_as_percent_of_the_mean_size": 57.6, "mean_absolute_difference_in_changes_between_members_as_percent_of_their_mean_size": 55.9}}}, {"quantity": "1000 over the mean static permittivity", "methods_and_checks": [{"for": ["n = 0"], "about": "DFT in VASP at 0 K, in small ordered cells, from structures that the learned potential PET-MAD proposed. Each functional has its own relaxations. A ferroelectric cell's permittivity is that of one frozen domain. So a dopant or strain that makes it more polar can lower it here, and yet raise it at room temperature, by bringing the Curie point nearer. No such permittivity has a check against measurements. Of the checks against measurements that bear on such cells, r²SCAN+rVV10 passed 2 and missed 3, as the members' records say. Undoped SrTiO₃ is slightly ferroelectric here in r²SCAN+rVV10 and PBEsol, but not in the LDA, so a change that undoes this can raise its permittivity. The real crystal isn't polar even when cold, because of its ions' quantum motion, which is left out here."}, {"for": ["n = 1 in 4 formula units, Sr₃BaTi₄O₁₂", "n = 3 in 4 formula units, SrBa₃Ti₄O₁₂"], "about": "DFT in VASP at 0 K, in small ordered cells, from structures that the learned potential PET-MAD proposed. Each functional has its own relaxations. A ferroelectric cell's permittivity is that of one frozen domain. So a dopant or strain that makes it more polar can lower it here, and yet raise it at room temperature, by bringing the Curie point nearer. No such permittivity has a check against measurements. Of the checks against measurements that bear on such cells, r²SCAN+rVV10 passed 2 and missed 4, as the members' records say. It missed the check of changes with doping and alloying. A doped cell is one arrangement in one shape of cell, either of which can decide the sign of a change. Undoped SrTiO₃ is slightly ferroelectric here in r²SCAN+rVV10 and PBEsol, but not in the LDA, so a change that undoes this can raise its permittivity. The real crystal isn't polar even when cold, because of its ions' quantum motion, which is left out here."}], "members": [{"member": "n = 0", "note": "By formal charges, its ions' shifts give a polarisation in µC/cm² of 3.2 in r²SCAN+rVV10, 7 in PBEsol and 0 in the LDA. Its own record lists a doubt.", "r²SCAN+rVV10": 1.7, "PBEsol": 3.0, "LDA": 3.2}, {"member": "n = 1 in 4 formula units, Sr₃BaTi₄O₁₂", "note": "By formal charges, its ions' shifts give a polarisation in µC/cm² of 14.1 in r²SCAN+rVV10, 14.7 in PBEsol and 6.2 in the LDA. Its own record lists a doubt.", "r²SCAN+rVV10": 9.0, "PBEsol": 7.9, "LDA": 3.0}, {"member": "n = 3 in 4 formula units, SrBa₃Ti₄O₁₂", "note": "By formal charges, its ions' shifts give a polarisation in µC/cm² of 19.1 in r²SCAN+rVV10, 19.4 in PBEsol and 14.5 in the LDA. Its own record lists a doubt.", "r²SCAN+rVV10": 10.9, "PBEsol": 10.7, "LDA": 9.9}], "agreement": {"margin": 0.3, "all methods": {"on_each_member's_sign": {"agree": 3, "disagree": 0}, "on_each_pair's_order": {"agree": 2, "disagree": 0, "too_close_to_tell": 1}}, "PBEsol against r²SCAN+rVV10": {"on_each_member's_sign": {"agree": 3, "disagree": 0}, "on_each_pair's_order": {"agree": 3, "disagree": 0}, "mean_difference": 0.0, "mean_absolute_difference_as_percent_of_the_mean_size": 12.0, "mean_absolute_difference_in_changes_between_members_as_percent_of_their_mean_size": 26.1}, "LDA against r²SCAN+rVV10": {"on_each_member's_sign": {"agree": 3, "disagree": 0}, "on_each_pair's_order": {"agree": 2, "disagree": 0, "too_close_to_tell": 1}, "mean_difference": -1.83, "mean_absolute_difference_as_percent_of_the_mean_size": 39.4, "mean_absolute_difference_in_changes_between_members_as_percent_of_their_mean_size": 81.5}}}, {"quantity": "the permittivity between fields of ±1 MV/cm normal to the film", "methods_and_checks": [{"for": ["n = 0"], "about": "DFT in VASP at 0 K, in small ordered cells, from structures that the learned potential PET-MAD proposed. Each functional has its own relaxations. Of the checks against measurements that bear on such cells, r²SCAN+rVV10 passed none and missed 1, as the members' records say."}, {"for": ["n = 1 in 4 formula units, Sr₃BaTi₄O₁₂", "n = 3 in 4 formula units, SrBa₃Ti₄O₁₂"], "about": "DFT in VASP at 0 K, in small ordered cells, from structures that the learned potential PET-MAD proposed. Each functional has its own relaxations. Of the checks against measurements that bear on such cells, r²SCAN+rVV10 passed none and missed 1, as the members' records say. A doped cell is one arrangement in one shape of cell, either of which can decide the sign of a change."}], "members": [{"member": "n = 0", "note": "The field switches it in r²SCAN+rVV10 and PBEsol. Its own record lists a doubt.", "r²SCAN+rVV10": 248.0, "PBEsol": 267.0, "LDA": 200.0}, {"member": "n = 1 in 4 formula units, Sr₃BaTi₄O₁₂", "note": "The field switches it in every functional. Its own record lists a doubt.", "r²SCAN+rVV10": 331.0, "PBEsol": 361.0, "LDA": 271.0}, {"member": "n = 3 in 4 formula units, SrBa₃Ti₄O₁₂", "note": "The field switches it in the LDA. Its own record lists a doubt.", "r²SCAN+rVV10": 48.6, "PBEsol": 53.9, "LDA": 333.0}], "agreement": {"margin": 8.1, "all methods": {"on_each_member's_sign": {"agree": 3, "disagree": 0}, "on_each_pair's_order": {"agree": 1, "disagree": 2}}, "PBEsol against r²SCAN+rVV10": {"on_each_member's_sign": {"agree": 3, "disagree": 0}, "on_each_pair's_order": {"agree": 3, "disagree": 0}, "mean_difference": 18.1, "mean_absolute_difference_as_percent_of_the_mean_size": 8.7, "mean_absolute_difference_in_changes_between_members_as_percent_of_their_mean_size": 8.7}, "LDA against r²SCAN+rVV10": {"on_each_member's_sign": {"agree": 3, "disagree": 0}, "on_each_pair's_order": {"agree": 1, "disagree": 2}, "mean_difference": 58.8, "mean_absolute_difference_as_percent_of_the_mean_size": 62.5, "mean_absolute_difference_in_changes_between_members_as_percent_of_their_mean_size": 122.0}}}, {"quantity": "the gap, in eV", "methods_and_checks": [{"for": ["n = 0"], "about": "DFT in VASP at 0 K, in small ordered cells, from structures that the learned potential PET-MAD proposed. Each functional has its own relaxations, but for the hybrids and any G₀W₀, which are on the r²SCAN+rVV10 structures. Of the checks against measurements that bear on such cells, HSE06 passed 1 and missed none, as the members' records say."}, {"for": ["n = 1 in 4 formula units, Sr₃BaTi₄O₁₂", "n = 3 in 4 formula units, SrBa₃Ti₄O₁₂"], "about": "DFT in VASP at 0 K, in small ordered cells, from structures that the learned potential PET-MAD proposed. Each functional has its own relaxations, but for the hybrids and any G₀W₀, which are on the r²SCAN+rVV10 structures. Of the checks against measurements that bear on such cells, HSE06 passed 1 and missed none, as the members' records say. A doped cell is one arrangement in one shape of cell, either of which can decide the sign of a change."}], "members": [{"member": "n = 0", "note": "Its own record lists a doubt.", "r²SCAN+rVV10": 2.39, "PBEsol": 2.05, "LDA": 2.03, "HSE06": 3.5, "dielectric-dependent hybrid": 3.41}, {"member": "n = 1 in 4 formula units, Sr₃BaTi₄O₁₂", "note": "Its own record lists a doubt.", "r²SCAN+rVV10": 2.31, "PBEsol": 2.0, "LDA": 1.94, "HSE06": 3.42, "dielectric-dependent hybrid": 3.36}, {"member": "n = 3 in 4 formula units, SrBa₃Ti₄O₁₂", "note": "Its own record lists a doubt.", "r²SCAN+rVV10": 2.41, "PBEsol": 1.99, "LDA": 1.88, "HSE06": 3.51, "dielectric-dependent hybrid": 3.46}], "agreement": {"margin": 0.02, "all methods": {"on_each_member's_sign": {"agree": 3, "disagree": 0}, "on_each_pair's_order": {"agree": 1, "disagree": 2}}, "PBEsol against r²SCAN+rVV10": {"on_each_member's_sign": {"agree": 3, "disagree": 0}, "on_each_pair's_order": {"agree": 1, "disagree": 0, "too_close_to_tell": 2}, "mean_difference": -0.357, "mean_absolute_difference_as_percent_of_the_mean_size": 15.0, "mean_absolute_difference_in_changes_between_members_as_percent_of_their_mean_size": 110.0}, "LDA against r²SCAN+rVV10": {"on_each_member's_sign": {"agree": 3, "disagree": 0}, "on_each_pair's_order": {"agree": 1, "disagree": 1, "too_close_to_tell": 1}, "mean_difference": -0.42, "mean_absolute_difference_as_percent_of_the_mean_size": 17.7, "mean_absolute_difference_in_changes_between_members_as_percent_of_their_mean_size": 170.0}, "HSE06 against r²SCAN+rVV10": {"on_each_member's_sign": {"agree": 3, "disagree": 0}, "on_each_pair's_order": {"agree": 2, "disagree": 0, "too_close_to_tell": 1}, "mean_difference": 1.11, "mean_absolute_difference_as_percent_of_the_mean_size": 46.7, "mean_absolute_difference_in_changes_between_members_as_percent_of_their_mean_size": 10.0}, "dielectric-dependent hybrid against r²SCAN+rVV10": {"on_each_member's_sign": {"agree": 3, "disagree": 0}, "on_each_pair's_order": {"agree": 2, "disagree": 0, "too_close_to_tell": 1}, "mean_difference": 1.04, "mean_absolute_difference_as_percent_of_the_mean_size": 43.9, "mean_absolute_difference_in_changes_between_members_as_percent_of_their_mean_size": 30.0}}}]}